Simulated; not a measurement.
{"title": "SiH₃CH₃(g) + H* → SiH₂CH₃* + H₂(g), at a surface Si atom on H-covered Si(001)-2×1", "sort": "exchange with a surface group", "process": "epitaxy on Si from the vapour, or its doping, pretreatment or contamination", "equation": "SiH₃CH₃(g) + H* → SiH₂CH₃* + H₂(g)", "surface": "H-covered Si(001)-2×1: rows of dimers, eight to a cell. Each dangling bond bears H. The site is a surface Si atom. In the equation, * marks a group on the surface.", "molecules": ["methylsilane"], "series": [{"series": "exchange with a surface group, as the reaction changes (crystal: Si; face: (001)-2×1; cover of the other sites: H; at a surface Si atom)", "what_changes": "the reaction", "here": "SiH₃CH₃(g) + H* → SiH₂CH₃* + H₂(g)"}, {"series": "exchange with a surface group, as the crystal changes (reaction: SiH₃CH₃(g) + H* → SiH₂CH₃* + H₂(g); face: (001)-2×1; cover of the other sites: H)", "what_changes": "the crystal", "here": "Si, at a surface Si atom"}, {"series": "exchange with a surface group, as the face changes (reaction: SiH₃CH₃(g) + H* → SiH₂CH₃* + H₂(g); crystal: Si; cover of the other sites: H; at a surface Si atom)", "what_changes": "the face", "here": "(001)-2×1"}, {"series": "exchange with a surface group, as the site's atoms change (reaction: SiH₃CH₃(g) + H* → SiH₂CH₃* + H₂(g); crystal: Si; face: (001)-2×1; cover of the other sites: H)", "what_changes": "the site's atoms", "here": "at a surface Si atom"}], "method": {"slab": "The slab has 7 atomic layers, and was built at the bulk's r²SCAN+rVV10 lattice constants. Its lowest two layers are held, as is the underside's ending of H. The top's reconstruction and cover were chosen, and weren't tested against others. For this record DFT relaxed all but the 64 held atoms of the slab's 160 (Si₁₁₂H₄₈), in a periodic cell of 15.37 by 15.37 Å at 90° (2.36 nm²) that is 27.5 Å high. Any DFT that went into making the slab beforehand, as for its lattice constants, was done in our DFT code, another plane-wave PAW code.", "dft": "Plane-wave PAW DFT in VASP 6.6.1, with a cutoff of 500 eV, the single k-point (0.25, 0.25), Gaussian smearing of 0.02 eV and a dipole correction. Each gas is one molecule in a box, at the same cutoff. The PAW datasets are VASP's C_GW_new, H_GW and Si, whose projectors are applied in real space on slabs. Structures were converged on r²SCAN+rVV10's own forces, to 0.03 eV/Å unless a doubt says otherwise, by our optimiser, in which a learned potential only chooses the next point. Each energy is then a single point from a fresh start, with its total moment held at a whole number. Where a closed shell on a slab had orbitals that polarise easily, or a narrow gap, a start with opposed moments was tried too, and a triplet if that won, if the gap was narrow or, in r²SCAN+rVV10, if one atom had filled and empty levels close together. A molecule with a small gap was tried at other total moments. Other methods began from r²SCAN+rVV10's moments, and on a slab kept an open shell's total. The lowest state is given, and that search can miss a lower one. The values in HSE06-D3(BJ), rev-vdW-DF2 and RPBE are such single points on r²SCAN+rVV10's structures, and not those methods' own minima or saddles. RPBE has no dispersion term, so can put a state that dispersion binds, as it does a large adsorbed molecule, far too high. Short launches in RPBE start each run, seed its spins, and print the charges of r²SCAN+rVV10's orbitals, which they then hold still. Their energies and forces, of which VASP can warn, aren't used.", "search": "Paths were searched with the potential PET-MAD (PET-MAD-S 1.6, learned from r²SCAN without spin), with D3(BJ) added. From 2 choices of reacting atoms it relaxed 112 poses with the bonds half made, tried to climb from 18 of them to saddles, and drove the bonds from 10 other starts, and found 12 paths, repeats included. The choices were of these sorts: the two bonds swap partners; the molecule's Si atom gives one of its own H atoms to the leaving group, and takes the surface's. 6 of the lowest paths were then tried in DFT. The record gives one that runs downhill from the gas if there is one, and otherwise the lowest, preferring those without side reactions. Each saddle has a negative curvature in DFT, and was followed down on both sides. A lower path, or another reaction altogether, may exist. Any barrier between the gas and the path's start wasn't searched for in DFT.", "clusters": "A value “on a cluster” is the slab's in HSE06-D3(BJ), plus the named method's less HSE06-D3(BJ)'s on CH16Si5, which is cut from each structure around the reacting atoms, with H on its 8 cut bonds. A gas is its own cluster. Those runs are PySCF's, all-electron and scalar-relativistic (X2C), with density fitting and no counterpoise correction. The functionals are in x2c-TZVPPall with added diffuse functions, and the VV10 and rVV10 terms are evaluated on densities that were converged without them. CCSD(T) is on restricted Hartree–Fock orbitals in x2c-TZVPPall, with a frozen core, and without the empty natural orbitals that MP2 and HSE06 hardly fill. MP2 adds those orbitals and the step to x2c-QZVPPall with diffuse functions, without extrapolating. Whatever the cluster leaves out, such as most of a molecule's binding by dispersion, stays the hybrid's. As a test of the cut, the change from r²SCAN+rVV10 to HSE06-D3(BJ) in the barrier differs by 0.04 eV between cluster and slab, or 2% of that value. In six other cases, ωB97M-V's values on a cluster lay a mean 0.07 eV (6%) from its values on the whole slab in our DFT code, mostly binding more, and 0.19 eV (25%) for one adsorption.", "zero_point_terms": "They are harmonic, from the vibrations of 14 atoms at and around the reacting bonds, with all the others held. Each is for r²SCAN+rVV10's own states, and needn't suit a method whose value is between others. DFT's are from central differences of 0.03 Å, which soften the turning of an X–H, so that a free H₂'s or HF's reads up to about 200i cm⁻¹. "}, "known_errors": ["This sort of step hasn't been checked against measurements. Where 17 of our saddles' energies from the gas were set against experiments, mostly for small molecules on silicon and metals, r²SCAN+rVV10 was off by 0.38 eV on average (70% of their mean size), and too low in 16. On the same structures the error was 0.30 eV (55%) in rev-vdW-DF2, 0.28 eV (51%) in RPBE. These checks, and any counts of repeated searches, are from calculations in our DFT code, another code. On our DFT code's structures for 81 cases, VASP's barriers and energies differed from that code's by a mean 0.016 eV in r²SCAN+rVV10 (1.4% of their mean size), by 0.009 eV or less in HSE06-D3(BJ) and RPBE (under 1%), and by 0.031 eV in rev-vdW-DF2 (3%). In the 38 quickest of 64 cases that were repeated whole, r²SCAN+rVV10's values differed by a median 0.013 eV (1%). But three of those searches ended with another path or site, and had values up to fourfold, or 1.5 eV, apart.", "In 94 random steps of this kind, a second search with two to four times the tries found a path more than 0.1 eV lower, or one with no barrier, in 6, where barriers averaged 1.0 eV. Six slower ones hadn't ended, and neither search can find a mechanism that wasn't among its routes.", "In our DFT code, a finer k-mesh moved barriers and reaction energies by under 0.01 eV on average (under 1%), and by 0.17 eV at most.", "Energies are electronic ones, extrapolated to no smearing, with no zero-point, thermal or entropy terms and no spin–orbit coupling. They hold for this slab and coverage, and the slab's size wasn't varied for this case."], "reacting_bonds": {"site_and_mechanism": "the two bonds swap partners", "bonds_to_form": ["Si161–Si11", "H166–H159"], "bonds_to_break": ["Si161–H166", "Si11–H159"]}, "outcome": "One saddle was found on the path.", "values": [{"quantity": "barrier", "definition": "The energy of the saddle less that of the path's start.", "eV": {"r²SCAN+rVV10": 2.43, "CCSD(T) on a cluster": 2.78, "HSE06-D3(BJ)": 2.4, "rev-vdW-DF2": 2.34, "RPBE": 2.62, "ωB97M-V on a cluster": 2.74}, "agreement": "The slab's 3 methods with dispersion span 0.09 eV, or 4% of r²SCAN+rVV10's value.", "zero_point_term_to_add_eV": {"r²SCAN+rVV10": -0.08}}, {"quantity": "saddle's energy from the gas", "definition": "The energy of the saddle less that of the reactants apart. It's negative where the saddle lies below the gas's level.", "eV": {"r²SCAN+rVV10": 2.2, "CCSD(T) on a cluster": 2.46, "HSE06-D3(BJ)": 2.06, "rev-vdW-DF2": 2.08, "RPBE": 2.81, "ωB97M-V on a cluster": 2.43}, "agreement": "The slab's 3 methods with dispersion agree on the sign, and span 0.14 eV, or 6% of r²SCAN+rVV10's value. RPBE, without dispersion, has the same sign as r²SCAN+rVV10.", "zero_point_term_to_add_eV": {"r²SCAN+rVV10": -0.05}}, {"quantity": "reverse barrier", "definition": "The energy of the saddle less that of the path's end.", "eV": {"r²SCAN+rVV10": 2.44, "CCSD(T) on a cluster": 2.72, "HSE06-D3(BJ)": 2.45, "rev-vdW-DF2": 2.42, "RPBE": 2.6, "ωB97M-V on a cluster": 2.64}, "agreement": "The slab's 3 methods with dispersion span 0.03 eV, or 1% of r²SCAN+rVV10's value.", "zero_point_term_to_add_eV": {"r²SCAN+rVV10": 0.05}}, {"quantity": "largest rise", "definition": "Each method's own largest rise from one state to a later one, between the reactants and the products, among the states that it calculated. In r²SCAN+rVV10 it's from the path's start to the saddle.", "eV": {"r²SCAN+rVV10": 2.43, "CCSD(T) on a cluster": 2.78, "HSE06-D3(BJ)": 2.4, "rev-vdW-DF2": 2.34, "RPBE": 2.81, "ωB97M-V on a cluster": 2.74}, "agreement": "The slab's 3 methods with dispersion span 0.09 eV, or 4% of r²SCAN+rVV10's value.", "zero_point_term_to_add_eV": {"r²SCAN+rVV10": -0.08}}, {"quantity": "adsorption energy", "definition": "The energy of the path's start less that of the reactants apart. It's negative where the gas binds, before it reacts. Only places near the reacting sites were searched.", "eV": {"r²SCAN+rVV10": -0.23, "CCSD(T) on a cluster": -0.31, "HSE06-D3(BJ)": -0.34, "rev-vdW-DF2": -0.26, "RPBE": 0.19, "ωB97M-V on a cluster": -0.31}, "agreement": "The slab's 3 methods with dispersion agree on the sign, and span 0.11 eV, or 48% of r²SCAN+rVV10's value. RPBE, without dispersion, has the opposite sign to r²SCAN+rVV10.", "zero_point_term_to_add_eV": {"r²SCAN+rVV10": 0.03}}, {"quantity": "reaction energy", "definition": "The energy of the products apart less that of the reactants apart. It's negative where the step releases energy. The surface after was relaxed from this path's end, and may not be in its lowest form.", "eV": {"r²SCAN+rVV10": -0.2, "CCSD(T) on a cluster": -0.2, "HSE06-D3(BJ)": -0.31, "rev-vdW-DF2": -0.28, "RPBE": 0.15, "ωB97M-V on a cluster": -0.15}, "agreement": "The slab's 3 methods with dispersion agree on the sign, and span 0.11 eV, or 55% of r²SCAN+rVV10's value. RPBE, without dispersion, has the opposite sign to r²SCAN+rVV10.", "zero_point_term_to_add_eV": {"r²SCAN+rVV10": -0.12}}, {"quantity": "reaction energy before anything leaves", "definition": "The energy of the path's end less that of the reactants apart.", "eV": {"r²SCAN+rVV10": -0.24, "CCSD(T) on a cluster": -0.26, "HSE06-D3(BJ)": -0.38, "rev-vdW-DF2": -0.33, "RPBE": 0.21, "ωB97M-V on a cluster": -0.21}, "agreement": "The slab's 3 methods with dispersion agree on the sign, and span 0.14 eV, or 58% of r²SCAN+rVV10's value. RPBE, without dispersion, has the opposite sign to r²SCAN+rVV10.", "zero_point_term_to_add_eV": {"r²SCAN+rVV10": -0.1}}, {"quantity": "desorption energy of what leaves", "definition": "The energy of the products apart less that of the path's end. It includes the surface's relaxation afterwards, and no barrier to it was searched for.", "eV": {"r²SCAN+rVV10": 0.04, "CCSD(T) on a cluster": 0.05, "HSE06-D3(BJ)": 0.07, "rev-vdW-DF2": 0.05, "RPBE": -0.06, "ωB97M-V on a cluster": 0.06}, "agreement": "The slab's 3 methods with dispersion agree on the sign, and span 0.03 eV. RPBE, without dispersion, has the opposite sign to r²SCAN+rVV10.", "zero_point_term_to_add_eV": {"r²SCAN+rVV10": -0.03}}], "rate_constants": {"about": "log₁₀ of rates in s⁻¹ over one saddle at one site, by harmonic transition-state theory. Each takes its method's energies, and r²SCAN+rVV10's quantum vibrations of the atoms that the zero-point terms cover, with those under 50 cm⁻¹ raised to that. The spread is that of the methods with dispersion. It isn't the whole error, since tunnelling, other paths, anharmonic motion and the other atoms' entropy are left out. None is given where a barrier is too low for the theory, or from a molecule that the method binds by under 3kT. They haven't been checked against measurements, and aren't rates of growth or etching.", "tables": [{"of": "From the gas over the saddle. It's for a free site and an ideal gas at 1 Torr, and holds while adsorbed molecules mostly desorb again. None is given where they would mostly fill the site.", "rates": [{"celsius": 400, "log10_per_second": {"r²SCAN+rVV10": -14.2, "CCSD(T) on a cluster": -16.1, "HSE06-D3(BJ)": -13.1, "rev-vdW-DF2": -13.3, "RPBE": -18.7, "ωB97M-V on a cluster": -15.9}, "spread_in_decades": 3.0}, {"celsius": 600, "log10_per_second": {"r²SCAN+rVV10": -10.3, "CCSD(T) on a cluster": -11.8, "HSE06-D3(BJ)": -9.5, "rev-vdW-DF2": -9.6, "RPBE": -13.8, "ωB97M-V on a cluster": -11.6}, "spread_in_decades": 2.3}, {"celsius": 800, "log10_per_second": {"r²SCAN+rVV10": -7.8, "CCSD(T) on a cluster": -9.0, "HSE06-D3(BJ)": -7.2, "rev-vdW-DF2": -7.3, "RPBE": -10.7, "ωB97M-V on a cluster": -8.9}, "spread_in_decades": 1.8}, {"celsius": 1000, "log10_per_second": {"r²SCAN+rVV10": -6.1, "CCSD(T) on a cluster": -7.1, "HSE06-D3(BJ)": -5.5, "rev-vdW-DF2": -5.6, "RPBE": -8.5, "ωB97M-V on a cluster": -7.0}, "spread_in_decades": 1.6}]}, {"of": "From the path's start over the saddle. The molecule can desorb instead, so this doesn't rank gases by how readily they react.", "rates": [{"celsius": 400, "log10_per_second": {"r²SCAN+rVV10": -5.2, "CCSD(T) on a cluster": -7.8, "HSE06-D3(BJ)": -5.0, "rev-vdW-DF2": -4.5, "RPBE": null, "ωB97M-V on a cluster": -7.5}, "spread_in_decades": 3.3}, {"celsius": 600, "log10_per_second": {"r²SCAN+rVV10": null, "CCSD(T) on a cluster": -3.1, "HSE06-D3(BJ)": -1.0, "rev-vdW-DF2": -0.6, "RPBE": null, "ωB97M-V on a cluster": -2.9}}, {"celsius": 800, "log10_per_second": {"r²SCAN+rVV10": null, "CCSD(T) on a cluster": -0.2, "HSE06-D3(BJ)": 1.5, "rev-vdW-DF2": null, "RPBE": null, "ωB97M-V on a cluster": -0.1}}]}]}, "notes": ["HSE06-D3(BJ)'s exact exchange is on VASP's coarser grid (PRECFOCK = Fast). "], "states": {"about": "All of these are r²SCAN+rVV10's, unless a key names another method. An atom's number is its place in the cell, and a bonded neighbour is any atom within about 1.3 times the sum of the covalent radii, which at a saddle can be a mere contact. Energies count from the surface before the step, with any arriving gas far away. An imaginary wavenumber is from DFT's curvature along a direction that the optimiser's model gave, so its size is roughly a lower limit. Stiff vibrations are the harmonic ones above 1300 cm⁻¹, of the atoms around the reacting bonds alone. A slab's gap and edges are those of the whole thin slab at its k-points, surface states and underside included, so they aren't the material's own. Those points omit Γ, so they can overstate even the slab's gap, and serve only to compare states. Where a molecule has no bound empty level, its LUMO is a state of its box. The dipole is the whole cell's, and is positive where its positive end is on top. Bader's charges are left out where their basins were doubtful, and on a slab with covalent bonds between like atoms, where their signs can mislead. Hirshfeld's are on another scale, and are usually several times smaller. ", "in_order": [{"state": "the surface before the step", "is": "a minimum", "lengths_Å": {"Si11–H159": 1.49}, "stiff_vibrations_per_cm": [2153, 2158], "bonded_neighbours_Å": {"Si11": "H159 1.49, Si23 2.36, Si27 2.36, Si12 2.41", "H159": "Si11 1.49"}, "hirshfeld_charges_e": {"Si11": 0.07, "H159": -0.07}, "gap_eV": {"r²SCAN+rVV10": 1.98, "HSE06-D3(BJ)": 2.41}, "band_edges_from_the_vacuum_eV": {"r²SCAN+rVV10": {"highest_filled": -5.38, "lowest_empty": -3.4}, "HSE06-D3(BJ)": {"highest_filled": -5.63, "lowest_empty": -3.22}}, "dipole_e_Å": 0.21}, {"state": "the arriving gas", "is": "a molecule of SiCH₆", "lengths_Å": {"Si161–H166": 1.48}, "stiff_vibrations_per_cm": [1450, 1452, 2215, 2216, 2217, 3029, 3113, 3115], "bonded_neighbours_Å": {"Si161": "H168 1.48, H167 1.48, H166 1.48, C162 1.87", "H166": "Si161 1.48"}, "hirshfeld_charges_e": {"Si161": 0.32, "H166": -0.08}, "homo_lumo_gap_eV": {"r²SCAN+rVV10": 8.02, "HSE06-D3(BJ)": 8.32}}, {"state": "the path's start", "is": "a minimum", "energy_eV": -0.23, "lengths_Å": {"Si161–Si11": 4.2, "H166–H159": 3.05, "Si161–H166": 1.49, "Si11–H159": 1.49}, "bonded_neighbours_Å": {"Si11": "H159 1.49, Si27 2.35, Si23 2.36, Si12 2.40", "H159": "Si11 1.49", "Si161": "H167 1.49, H166 1.49, H168 1.49, C162 1.87", "H166": "Si161 1.49"}, "hirshfeld_charges_e": {"Si11": 0.07, "H159": -0.07, "Si161": 0.3, "H166": -0.08}, "gap_eV": {"r²SCAN+rVV10": 1.98, "HSE06-D3(BJ)": 2.41}, "dipole_e_Å": 0.26}, {"state": "the saddle", "is": "a saddle", "energy_eV": 2.2, "lengths_Å": {"Si161–Si11": 2.65, "H166–H159": 1.13, "Si161–H166": 1.7, "Si11–H159": 1.88}, "angles_deg": {"H166–Si161–Si11": 84, "H159–Si11–Si161": 38, "Si161–H166–H159": 67, "Si11–H159–H166": 170}, "imaginary_wavenumber_per_cm": 1339, "bonded_neighbours_Å": {"Si11": "H159 1.88, Si27 2.35, Si23 2.35, Si12 2.41, Si161 2.65", "H159": "Si161 1.64, Si11 1.88", "Si161": "H167 1.49, H168 1.54, H159 1.64, H166 1.70, C162 1.86, Si11 2.65", "H166": "Si161 1.70"}, "hirshfeld_charges_e": {"Si11": 0.03, "H159": 0.0, "Si161": 0.28, "H166": -0.06}, "gap_eV": {"r²SCAN+rVV10": 1.92, "HSE06-D3(BJ)": 2.36}, "dipole_e_Å": 0.32}, {"state": "the path's end", "is": "a minimum", "energy_eV": -0.24, "lengths_Å": {"Si161–Si11": 2.35, "H166–H159": 0.75, "Si161–H166": 3.59, "Si11–H159": 3.7}, "bonded_neighbours_Å": {"Si11": "Si161 2.35, Si23 2.36, Si27 2.36, Si12 2.41", "H159": "H166 0.75", "Si161": "H167 1.49, H168 1.49, C162 1.87, Si11 2.35", "H166": "H159 0.75"}, "hirshfeld_charges_e": {"Si11": 0.01, "H159": -0.01, "Si161": 0.24, "H166": 0.0}, "gap_eV": {"r²SCAN+rVV10": 1.97, "HSE06-D3(BJ)": 2.4}, "dipole_e_Å": 0.31}, {"state": "the surface after the step", "is": "a minimum", "lengths_Å": {"Si161–Si11": 2.35}, "stiff_vibrations_per_cm": [1435, 1437, 2153, 2165, 2188, 3017, 3096, 3114], "bonded_neighbours_Å": {"Si11": "Si161 2.35, Si23 2.36, Si27 2.36, Si12 2.41", "Si161": "H167 1.49, H168 1.49, C162 1.87, Si11 2.35"}, "hirshfeld_charges_e": {"Si11": 0.01, "Si161": 0.24}, "gap_eV": {"r²SCAN+rVV10": 1.97, "HSE06-D3(BJ)": 2.4}, "band_edges_from_the_vacuum_eV": {"r²SCAN+rVV10": {"highest_filled": -5.31, "lowest_empty": -3.34}, "HSE06-D3(BJ)": {"highest_filled": -5.56, "lowest_empty": -3.15}}, "dipole_e_Å": 0.3}, {"state": "the leaving gas", "is": "a molecule of H₂", "lengths_Å": {"H166–H159": 0.74}, "stiff_vibrations_per_cm": [4379], "bonded_neighbours_Å": {"H159": "H166 0.74", "H166": "H159 0.74"}, "hirshfeld_charges_e": {"H159": 0.0, "H166": 0.0}, "homo_lumo_gap_eV": {"r²SCAN+rVV10": 10.86, "HSE06-D3(BJ)": 11.46}}]}, "structures": {"about": "Positions in Å of the reacting groups and the atoms that hold them, with the vacuum along +z. The slab is periodic in its plane, so two bonded atoms may be printed a cell apart. The minima and saddles are r²SCAN+rVV10's.", "the path's start": "Si11 8.43 7.69 14.97; Si12 10.83 7.69 14.97; Si23 7.80 5.77 13.77; Si27 7.80 9.61 13.76; H159 7.94 7.71 16.38; Si161 5.77 6.32 17.92; C162 5.73 8.10 18.49; H163 4.83 8.61 18.14; H164 5.75 8.14 19.58; H165 6.60 8.65 18.12; H166 6.99 5.64 18.42; H167 4.58 5.59 18.44; H168 5.76 6.20 16.44", "the saddle": "Si11 8.41 7.69 14.96; Si12 10.82 7.68 14.98; Si23 7.80 5.76 13.74; Si27 7.80 9.61 13.76; H159 8.07 7.52 16.79; Si161 6.44 7.63 16.72; C162 5.91 9.16 17.65; H163 5.06 9.64 17.16; H164 5.65 8.92 18.68; H165 6.74 9.87 17.67; H166 7.68 7.39 17.85; H167 5.95 6.27 17.05; H168 5.82 7.84 15.33", "the path's end": "Si11 8.37 7.68 15.00; Si12 10.79 7.68 14.99; Si23 7.81 5.77 13.73; Si27 7.79 9.60 13.77; H159 9.94 9.52 17.80; Si161 7.22 7.47 17.04; C162 6.38 9.05 17.58; H163 5.75 9.45 16.78; H164 5.74 8.86 18.45; H165 7.11 9.82 17.85; H166 9.70 9.64 18.50; H167 8.14 6.96 18.10; H168 6.19 6.42 16.81"}, "run_times": ["relaxations with the learned potential PET-MAD and D3(BJ) (160 atoms): 34 s on 8 vCPUs (AMD EPYC).", "search for the step's paths with the learned potential PET-MAD and D3(BJ) (168 atoms): 6,121 s on 16 vCPUs (AMD EPYC).", "single points of a molecule or a capped cluster in HSE06-D3(BJ), ωB97M-V, r²SCAN+rVV10, in a triple-zeta basis, in PySCF, 7 runs (2 to 22 atoms): 7 to 161 s each on 8 vCPUs (AMD EPYC, Intel Xeon).", "CCSD(T) of a molecule or a capped cluster in a triple-zeta basis, with MP2 in a quadruple-zeta one, in PySCF, 7 runs (2 to 22 atoms): 4 to 407 s each on 8 vCPUs (AMD EPYC, Intel Xeon)."]}